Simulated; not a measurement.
{"formula": "LiCoO2", "space_group": "R-3m", "property": "the optical frequencies, with the atoms that move in each", "method": {"name": "lattice dynamics at Γ, starting from the crystal as relaxed in AM05", "program": "VASP 6.6.1", "run_in": "AM05", "as_run": ["VASP calculated the vibrations at Γ from displacements in AM05, for the relaxed crystal."], "in_general": "The harmonic frequencies at the zone centre of the primitive cell are calculated in the ground state's own method and magnetic order, for a metal or an insulator. They leave out the longitudinal shift, anharmonicity and the rest of the zone, so they can't show that a crystal is stable. Against 15 or more crystals' measurements, r²SCAN's and HSE06's highest frequency was typically 2 or 3% off, more if soft. Our DFT code gives the force constants, or VASP the forces on displaced atoms, from which our own scripts take them. The scripts impose the crystal's symmetry and the acoustic sum rule, and find the modes."}, "notes": ["VASP calculated the vibrations at Γ from displacements in AM05, for the relaxed crystal."], "values": {"lowest_optical_vibration_at_Γ_in_cm⁻¹": 234, "highest_vibration_at_Γ_without_the_longitudinal_shift_in_cm⁻¹": 582}, "structure": {"cell": {"a": 2.818, "c": 13.854}, "sites": [["Li", "3a", 0, 0, 0], ["Co", "3b", 0, 0, 0.5], ["O", "6c", 0, 0, 0.2386]], "relaxed_in": "AM05", "starting_structure": "a measured one from the Crystallography Open Database"}, "notes_on_the_results": {"notes": ["Optical vibrations at Γ in cm⁻¹, each with the element that has the largest share of its kinetic energy: 234 (×2, 93% Li), 374 (85% Li), 460 (×2, 100% O), 523 (53% O), 533 (×2, 66% O), 582 (100% O). In a polar crystal these are the transverse frequencies.", "Each element's frequency in cm⁻¹, if one of its atoms moved in every primitive cell, all in step, with the other atoms held, as a root mean square over sites and directions: Li 285, Co 321 and O 466. That leaves out the forces between an atom and its own copies, the nearest 2.8 Å away, so an atom that moved alone could be far faster. The root mean square of all the frequencies at Γ, with the three acoustic ones as zero, is 393 cm⁻¹."]}, "run_times": {"this_calculation": ["VASP, AM05 forces in one displaced cell for Γ phonons, 4 runs (4 atoms, 864 k-points): 22 to 29 s each on 16 vCPUs, summing to 1.7 min."]}}